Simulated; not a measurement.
{"formula": "PtSn2", "space_group": "Fm-3m", "property": "Raman spectrum", "method": {"name": "harmonic modes at Γ, from force constants by perturbation theory in r²SCAN", "program": "The DFT code, with our own scripts for the modes and their symmetries", "known_error": "In our tests on 8 metals, half of 23 measured Raman lines were met within 2.1%, but three were 13 to 15% off."}, "notes": ["The lines' areas aren't calculated.", "The k-points can move a metal's low modes far: in our tests a denser mesh raised one by half in one metal, and made a large imaginary one real in another.", "The values leave out spin–orbit coupling."], "caution": "Some of these results are doubtful; see the notes after them.", "values": {"lines_allowed_by_symmetry": 1, "strongest_line_cm-1": 148, "strongest_line_percent_of_area": null, "strongest_line_efficiency_1e-9_per_cm_per_sr": null, "total_efficiency_1e-9_per_cm_per_sr": null, "lines": [{"frequency_cm-1": 148, "symmetry": "T2g", "kinetic_energy_and_motion": "Sn 100%"}], "optical_modes_by_where_symmetry_allows_them": {"Raman": "T2g", "infrared": "T1u"}}, "structure": {"cell": {"a": 6.48}, "sites": [["Pt", "4a", 0, 0, 0], ["Sn", "8c", 0.25, 0.25, 0.25]], "relaxed_in": "r²SCAN", "starting_structure": "a measured one from the Crystallography Open Database"}, "ground_state": {"method": "r²SCAN", "program": "dft", "energy_above_hull_meV_per_atom": 0, "magnetic_order": "none"}, "notes_on_the_results": {"notes": ["In r²SCAN the crystal has no gap, so any laser would be in resonance.", "A separate calculation of its harmonic spectrum, by frozen waves, found no imaginary mode at its own wavevectors."]}, "run_times": {"this_property": ["r²SCAN DFPT Γ-point phonons with their ground state (3 atoms, 14×14×14 k-mesh): 1.9 min on 16 vCPUs (AMD EPYC)."]}}